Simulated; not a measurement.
{"formula": "BiSn3S6", "space_group": "P2_1/m", "property": "one free layer's structure and bands, and the energy to peel it off the crystal", "method": {"name": "r²SCAN+rVV10", "program": "dft", "known_error": "In our tests its exfoliation energies lay within the wide scatter of measurements for three crystals and 35% under the one measurement for a fourth, and of gapless layers only graphene has been compared, whose work function it put 0.3 eV too low."}, "notes": ["The layer's values leave out spin–orbit coupling.", "The layer was relaxed with about 14 Å of vacuum between its images, keeping its symmetry, and wasn't tested for distortions or unstable vibrations. Its cell is converged to about 0.3% by its stress, with any steps made between relaxations in fixed cells.", "The space group and the ground state are the bulk crystal's, as are the sizes of the errors in the later notes, though their warnings about the method hold for the layer too."], "caution": "Some of these results are doubtful; see the notes after them.", "values": {"exfoliation_energy_meV_per_Å2": 31.7, "exfoliation_energy_meV_per_atom": 89, "layer_band_gap_eV": 0.0, "layer_states_at_fermi_level_per_eV_per_atom": 0.22, "layer_work_function_eV": 4.51, "layer_magnetic_order": "none", "layer_thickness_between_outermost_nuclei_Å": 10.18, "layer_strain_when_freed_percent": {"least": -1.1, "greatest": 3.5}, "layer_spacing_in_the_crystal_Å": 8.69, "shortest_contact_between_layers_Å": 3.14}, "structure": {"free_layer": {"layer_group_in_its_standard_setting": "p2_1/m11", "cell": {"a": 3.759, "b": 15.337, "gamma": 90.0}, "columns": ["element", "x", "y", "height_Å"], "atoms": [["Bi", 0.75, 0.0264, -1.8], ["Bi", 0.25, 0.9736, 1.8], ["Sn", 0.25, 0.005, -5.091], ["Sn", 0.75, 0.7815, -1.875], ["Sn", 0.25, 0.5944, -0.616], ["Sn", 0.75, 0.4056, 0.616], ["Sn", 0.25, 0.2185, 1.875], ["Sn", 0.75, 0.995, 5.091], ["S", 0.75, 0.9102, -4.033], ["S", 0.25, 0.1167, -3.139], ["S", 0.25, 0.6819, -2.815], ["S", 0.75, 0.4945, -1.544], ["S", 0.25, 0.8949, -0.725], ["S", 0.25, 0.3063, -0.316], ["S", 0.75, 0.6937, 0.316], ["S", 0.75, 0.1051, 0.725], ["S", 0.25, 0.5055, 1.544], ["S", 0.75, 0.3181, 2.815], ["S", 0.75, 0.8833, 3.139], ["S", 0.25, 0.0898, 4.033]], "relaxed_in": "r²SCAN+rVV10"}, "bulk_crystal": {"cell": {"a": 10.108, "b": 3.8, "c": 12.986, "beta": 101.24}, "sites": [["Bi", "2e", 0.1732, 0.25, 0.4619], ["Sn", "2e", 0.3515, 0.25, 0.9288], ["Sn", "2e", 0.5818, 0.25, 0.6841], ["Sn", "2e", 0.9436, 0.25, 0.2046], ["S", "2e", 0.037, 0.25, 0.6377], ["S", "2e", 0.1044, 0.25, 0.9387], ["S", "2e", 0.2345, 0.25, 0.2615], ["S", "2e", 0.6046, 0.25, 0.9291], ["S", "2e", 0.6382, 0.25, 0.487], ["S", "2e", 0.6847, 0.25, 0.2087]], "relaxed_in": "r²SCAN+rVV10", "starting_structure": "a calculated one from the Alexandria database"}}, "ground_state": {"method": "r²SCAN+rVV10", "program": "dft", "energy_above_hull_meV_per_atom": 67, "magnetic_order": "none"}, "notes_on_the_results": {"notes": ["The shortest contact between the crystal's layers is Sn–S, which may be partly a chemical bond, unlike those in the van der Waals crystals of our tests."]}, "run_times": {"this_property": ["r²SCAN+rVV10 single point, 9 runs (20 atoms): from 32 s (60 k-points, cell with vacuum) to 3.9 min (480 k-points) on 16 vCPUs, summing to 9.7 min.", "r²SCAN+rVV10 relaxation in a fixed cell, 6 runs (20 atoms, 60 k-points, cell with vacuum): from 39 s (4 steps) to 70 s (6 steps) on 16 vCPUs (AMD EPYC), summing to 5.2 min.", "r²SCAN+rVV10 single point with band energies (20 atoms, 60 k-points, bands at 62 k-points, cell with vacuum): 53 s on 16 vCPUs (AMD EPYC).", "Together these used 4.2 vCPU-hours."]}}